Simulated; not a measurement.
{"formula": "ScMg2In4", "space_group": "Cmmm", "property": "electric field gradients and quadrupole couplings", "method": {"name": "r²SCAN", "program": "dft", "known_error": "In our tests on 74 crystals, 83 quadrupole couplings of various elements lay typically 10% from the measured ones, and within 25% four times in five, though small ones can be far off."}, "notes": ["The gradients are for atoms at rest. Vzz is the tensor's principal value of largest size. A coupling is the size of eQVzz/h, for the isotope's tabulated quadrupole moment Q (Stone, IAEA, INDC(NDS)-0833, 2021). A site's number counts its element's sites in the structure's order.", "Spin–orbit coupling is left out, which can move the gradients at and beside In. In our tests it moved some heavy elements' by next to nothing, and Bi's in Bi₂Se₃ by over half."], "caution": "Some of these results are doubtful; see the notes after them.", "values": {"sites": {"Sc": {"Vzz_1e21_V_per_m2": 1.07, "asymmetry": 0.78, "isotope": "45Sc", "quadrupole_coupling_size_MHz": 5.71, "highest_NQR_line_MHz": 1.14}, "Mg": {"Vzz_1e21_V_per_m2": 0.38, "asymmetry": 0.19, "isotope": "25Mg", "quadrupole_coupling_size_MHz": 1.81, "highest_NQR_line_MHz": 0.54}, "In1": {"Vzz_1e21_V_per_m2": -17.7, "asymmetry": 0.74, "Vzz_axis": "towards a neighbouring Sc", "isotope": "115In", "quadrupole_coupling_size_MHz": 331, "highest_NQR_line_MHz": 52.7}, "In2": {"Vzz_1e21_V_per_m2": 8.9, "asymmetry": 0.81, "Vzz_axis": "along a", "isotope": "115In", "quadrupole_coupling_size_MHz": 166, "highest_NQR_line_MHz": 26.2}}}, "structure": {"cell": {"a": 8.426, "b": 9.021, "c": 4.493}, "sites": [["Sc", "2a", 0, 0, 0], ["Mg", "4h", 0.2905, 0, 0.5], ["In", "4e", 0.25, 0.25, 0], ["In", "4j", 0, 0.2263, 0.5]], "relaxed_in": "r²SCAN", "starting_structure": "a calculated one from the Alexandria database"}, "ground_state": {"method": "r²SCAN", "program": "dft", "energy_above_hull_meV_per_atom": 65, "magnetic_order": "none"}, "notes_on_the_results": {"notes": ["By Löwdin's projections, In1's p orbital along the axis of Vzz holds 1.03 electrons, and the two across it 0.72 each on average; In2's p orbital along the axis of Vzz holds 0.75 electrons, and the two across it 0.92 each on average. These counts move charge from anions to cations, so they compare only between sites with like neighbours, and to about 0.03 electron. In our tests such counts followed large changes of a gradient, but not always those of about 10%.", "At Sc and Mg, a coarser mesh of k-points may change the gradient by up to a quarter, or by 0.04 × 10²¹ V/m² where it is small.", "Where the asymmetry is near 1, Vzz's sign and axis say little."]}, "run_times": {"this_property": ["r²SCAN single point with electric field gradients, 2 runs (7 atoms): 12 s (1,152 k-points) and 27 s (2,420 k-points) on 16 vCPUs (Intel Xeon).", "r²SCAN single point (7 atoms, 512 k-points): 28 s on 4 vCPUs (Intel Xeon).", "Together these used 12 vCPU-minutes."]}}